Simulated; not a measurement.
{"formula": "SmPd2Ga2", "space_group": "I4/mmm", "property": "electron–phonon coupling and superconductivity", "method": {"name": "Harmonic phonons and their coupling to the electrons by linear response in r²SCAN, without spin–orbit coupling, and then the isotropic Eliashberg equations, with an assumed μ* of 0.13, the conventional value (arXiv:cond-mat/9604124), which we take at the phonons' root mean square energy", "program": "our DFT code", "known_error": "In our tests on 39 superconductors it gave 0.3 to 5.5 times the measured transition temperature, and typically 1.3 times, on 20 its λ was typically 1.5 times the value inferred from experiment, and a few metals that hardly superconduct, or don't, got transitions of up to 12 K, but no crystal in those tests has 4f moments."}, "notes": ["The mesh of phonons stands for a supercell 12 Å wide. The electrons' smearing of 0.4 eV, with which the phonons were calculated, can hide a weak charge-density wave. For the sums over the Fermi surface, the phonons and their coupling were interpolated onto a much denser mesh.", "Spin fluctuations are left out, and if they are strong here they would lower the transition, or remove it. The 4f moments of Sm, which would break the pairs and could remove any transition, are left out.", "Our own script gets the gap at 0 K, which is Δ and not 2Δ, from the isotropic transition by Mitrović's fit, the coherence length from that gap, and the penetration depth from λ and the plasma energy, as means over directions for a crystal without defects.", "The remaining notes are on the crystal's structure and ground state.", "A real form can lie above another if it is made at high pressure or temperature. DFT can also misrank two forms, as r²SCAN puts rutile above anatase, and hcp Co above bcc.", "Sm is calculated as trivalent, with its 4f electrons held in the core, so their moment and levels are left out. Its PAW file is pslibrary's, regenerated with an added f projector that was set by agreement with VASP."], "caution": "The crystal's structure or ground state is in some doubt; see the notes after the results.", "values": {"electron_phonon_coupling_lambda": 0.58, "lambda_by_the_element_that_moves": {"Sm": 0.17, "Pd": 0.23, "Ga": 0.18}, "three_lowest_branches_share_of_lambda_percent": 46, "most_strongly_coupled_share_of_the_zone_that_gives_half_of_lambda_percent": 41, "superconducting_temperature_without_4f_moments_K": 1.3, "superconducting_temperature_at_other_mu_star_without_4f_moments_K": {"0.10": 2.0, "0.16": 0.82}, "superconducting_temperature_anisotropic_without_4f_moments_K": 1.4, "superconducting_temperature_by_mcmillans_formula_without_4f_moments_K": 1.6, "superconducting_temperature_by_allen_and_dynes_formula_without_4f_moments_K": 1.6, "superconducting_gap_without_4f_moments_meV": 0.21, "gap_spread_without_4f_moments_percent": 46, "london_penetration_depth_without_4f_moments_nm": 45, "coherence_length_without_4f_moments_nm": 370, "sommerfeld_coefficient_with_phonon_enhancement_mJ_per_K2_per_mol_of_formula_units": 12, "states_of_both_spins_at_fermi_level_per_eV_per_atom": 0.64, "plasma_energy_eV": 5.5, "root_mean_square_fermi_speed_1e6_m_per_s": 0.58, "coupling_weighted_logarithmic_mean_phonon_energy_meV": 9.6, "coupling_weighted_root_mean_square_phonon_energy_meV": 13, "lambda_times_mean_square_phonon_energy_meV2": 99, "phonon_energy_below_which_half_of_lambda_lies_meV": 10, "highest_phonon_energy_meV": 29}, "structure": {"cell": {"a": 4.219, "c": 10.456}, "sites": [["Sm", "2a", 0, 0, 0], ["Pd", "4d", 0, 0.5, 0.25], ["Ga", "4e", 0, 0, 0.3792]], "relaxed_in": "r²SCAN", "starting_structure": "a measured one from the Crystallography Open Database"}, "ground_state": {"method": "r²SCAN", "program": "our DFT code", "energy_above_hull_meV_per_atom": 26, "magnetic_order_without_4f_moments": "none"}, "notes_on_the_results": {"notes": ["The anisotropic transition temperature is from equations that let the gap vary over the Fermi surface, and follow the density of states away from the Fermi level. At a quarter of that temperature, the middle 90% of the states at the Fermi level have gaps of 0.16 to 0.26 meV, a spread of 46% of their mean.", "With an eighth of the points on the mesh for the Fermi surface, λ comes out 2% higher, and the transition 0.2 K higher. The full mesh's density of states is within 3% of the converged one. The phonons' own mesh wasn't refined. At q = (0.5, 0, 0.5) in the reciprocal axes of the cell that is given, where a distortion would double the primitive cell, the phonons are merely interpolated, so an instability there could be missed.", "The remaining notes are on the crystal's structure and ground state.", "Another structure of this formula, one built by analogy with a form of CePd₂Ga₂, in space group P4/nmm, lies 21 meV per atom below the crystal."]}, "run_times": {"this_property": ["Our DFT code, r²SCAN single point, 2 runs (5 atoms): 3 s (128 k-points) and 6 s (972 k-points) on 4 vCPUs.", "Our DFT code, r²SCAN relaxation (5 atoms, 400 k-points, 2 steps): 8 s on 4 vCPUs (Intel Xeon 6975P-C).", "Our DFT code, r²SCAN DFPT electron–phonon coupling with its ground state, Boltzmann resistivity and Eliashberg equations (5 atoms, 432 k-points, 16-point q-mesh, 8,192-point fine k- and q-mesh): 2.1 h on 16 vCPUs (Intel Xeon).", "Together these used 33 vCPU-hours."]}}